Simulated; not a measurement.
{"molecule": "RhCp(CO)2", "what": "How dicarbonyl(cyclopentadienyl)rhodium ionises, takes up an electron and breaks into ions, in the gas", "formula": "C7H5O2Rh", "ligands": {"Cp": "cyclopentadienyl", "CO": "carbonyl"}, "about": "Each species is calculated as one molecule in vacuum, in its lowest form found. Molecules are chosen to fill series, and some have never been made.", "series": ["The ions of MCp(CO)2, in the gas", "The ions of Rh(CO)2X, in the gas", "The ions of RhCp(CO)ₙ, in the gas", "Ions by the loss of Cp from MCp(CO)2, in the gas", "Ions by the loss of X from Rh(CO)2X, in the gas", "Ions by the loss of Cp from RhCp(CO)ₙ, in the gas", "Ions by the loss of CO from MCp(CO)2, in the gas", "Ions by the loss of CO from Rh(CO)2X, in the gas"], "method": {"program": "PySCF 2.15.1, with density fitting. Our own code converges most of its orbitals, by direct minimisation, moves the atoms, and does some of its sums in a faster order.", "structures": "Relaxed in ωB97X-D3(BJ) and def2-TZVP (def2-SVP on C and H past 12 atoms), with core potentials beyond Kr, and with diffuse s and p functions for an anion. Differences of its forces gave the harmonic vibrations. Hirshfeld's charges and spins rest on spherical, spin-restricted Hartree–Fock atoms in their ground configurations, with fractional fillings.", "search": "A neutral's shapes, conformers and spins were searched with the learned potential OrbMol-v2, and then with DFT. Each ion was relaxed in its likely spins, first in def2-SVP, from the neutral's structure, from forms that the potential proposed and, with up to 8 atoms, from stretched and bent ones. It's the lowest form that any start reached, even if its bonds changed. Other isomers weren't searched for, and may lie lower.", "energies": "Differences of single points on those structures, with all electrons and scalar relativity (X2C), in x2c-TZVPPall with diffuse s, p and d functions (on H, x2c-TZVPall with a diffuse s). Each electronic state is the lowest found in ωB97X-D3(BJ), and the other methods start from it. Open shells are unrestricted, and so is a singlet where that was found to lower it. The main method is ωB97M-V, whose VV10 term is added after convergence, and B2GP-PLYP is a double hybrid. Each species has the spin that is lowest in ωB97M-V, unless all three other functionals put another lower. PBE0, and r²SCAN more so, tend to spread a hole or an extra electron too widely, which makes such ions too stable. An anion counts only if it holds its electron, in ωB97M-V and at its own structure, since the energy of one that doesn't depends on the basis.", "shared_terms": "Every method's value includes the same spin–orbit shift, from two-component X2C with Boettger's screening, in a split-valence basis, with 30% exact and 70% non-collinear Slater exchange, whose spin part is scaled where a transition metal's spin would otherwise change. In tests that scaling itself lowered a state by up to 0.14 eV (2% of an ionisation energy), and which states had it isn't recorded. The shift can also miss much of a degenerate level's lowering, which matters most in small radicals of heavy metals. Adiabatic values and thresholds are for 0 K, with the same unscaled zero-point energies. Vertical ones have none. An affinity is positive where the anion lies below the neutral.", "neutrals_whose_search_was_refined_in_PBE0-D3(BJ)_in_dft": ["RhCp(CO)2", "Rh(CO)2", "Cp", "RhCp(CO)", "CO"]}, "checks_against_measurements": ["On 24 measured vertical ionisation energies of transition metals' compounds (d⁰ and d¹⁰ halides and oxides, metallocenes and two carbonyls), ωB97M-V is off by a mean of 0.22 eV (2.3%), which passes the limit of 5% that was set beforehand, as do its trends. It had no case like this one, so this counts as unchecked.", "On 23 measured adiabatic ionisation energies of transition metals' compounds (small oxides, carbonyls, Cp compounds and three monofluorides), ωB97M-V is off by a mean of 0.22 eV (2.9%), which passes the limit of 5% that was set beforehand, as do its trends. It had no case like this one, so this counts as unchecked.", "On 36 measured adiabatic electron affinities of transition metals' compounds (mostly oxides and carbonyls, with only two halides), ωB97M-V is off by a mean of 0.20 eV (9.8%), which passes the limit of 12% that was set beforehand, as do its trends. It had no case like this one, so this counts as unchecked.", "On 14 measured vertical detachment energies (two thirds of them of metal halides' closed-shell anions), ωB97M-V is off by a mean of 0.13 eV (2.7%), but that is too few to judge. It gave no value for 1 more. Its mean signed error is -2.0%, and its largest is 0.22 eV. Its differences between related molecules are 17% off, and 5 of the 5 that are clearly not zero have the right sign. The other methods' mean errors are PBE0-D3(BJ) 11.1% on 14, r²SCAN-D4 15.0% on 14, B2GP-PLYP-D3(BJ) 5.4% on 14, CCSD(T) 1.2% on 14.", "On 16 measured thresholds of dissociative ionisation (of halomethanes, three hydrides and three carbonyls), ωB97M-V is off by a mean of 0.25 eV (2.1%), which passes the limit of 3% that was set beforehand, as do its trends. It had no case like this one, so this counts as unchecked.", "Vertical affinities and the other thresholds have no check of their own."], "check_of_the_search": "120 of these molecules, of up to 25 atoms, were drawn at random and calculated again from other starts, with twice the search. Of 63 main-group ones, 59 kept their ionisation energies and adiabatic affinity within 0.05 eV (about 0.5% of an ionisation energy), and in 1 a value changed by over 0.2 eV or only one search found the ion. Of 57 with a transition metal, 54 kept their ionisation energies and adiabatic affinity within 0.05 eV (about 0.5% of an ionisation energy), and in none a value changed by over 0.2 eV or only one search found the ion.", "check_in_a_second_code": "Psi4 1.11 repeated ωB97M-V's single points for 56 small molecules drawn at random, from its own first guess and with no search for the electronic state. Of 99 adiabatic ionisation energies and affinities, 88 agree within 0.02 eV (about 0.2% of an ionisation energy, or 1% of an affinity), and 9 differ by over 0.1 eV. In 8 of those Psi4's total energies are the higher, as they would be if it stopped in a higher state. The median difference is 0.3 meV. ", "doubts": ["Some of these results are doubtful; see the notes after them."], "ionisation": {"vertical_ionisation_energy": {"eV": {"ωB97M-V": 7.62, "PBE0-D3(BJ)": 7.61, "r²SCAN-D4": 7.61, "B2GP-PLYP-D3(BJ)": 7.67}, "agreement": "They agree on its sign, and span 0.06 eV (1% of ωB97M-V's).", "of_which_eV": {"spin–orbit": 0.0}}, "adiabatic_ionisation_energy": {"eV": {"ωB97M-V": 7.28, "PBE0-D3(BJ)": 7.38, "r²SCAN-D4": 7.46, "B2GP-PLYP-D3(BJ)": 7.54}, "agreement": "They agree on its sign, and span 0.26 eV (4% of ωB97M-V's).", "of_which_eV": {"zero-point": 0.0, "spin–orbit": -0.01}}, "the_ion's_relaxation_from_the_neutral's_structure_in_ωB97M-V_eV": -0.34, "the_orbital_that_is_emptied_in_ωB97M-V": {"percent_on": {"C 2p": 60, "Rh 4d": 29, "O 2p": 9}, "rms_radius_Å": 2.1, "without_that_electron_it_is_a": "doublet"}}, "attachment": {"adiabatic_electron_affinity": {"eV": {"ωB97M-V": 0.45, "PBE0-D3(BJ)": 0.56, "r²SCAN-D4": 0.77, "B2GP-PLYP-D3(BJ)": 0.64}, "agreement": "They agree on its sign, and span 0.32 eV (71% of ωB97M-V's).", "of_which_eV": {"zero-point": 0.15, "spin–orbit": 0.0}}, "anion's_vertical_detachment_energy": {"eV": {"ωB97M-V": 1.31, "PBE0-D3(BJ)": 1.38, "r²SCAN-D4": 1.44, "B2GP-PLYP-D3(BJ)": 1.48}, "agreement": "They agree on its sign, and span 0.17 eV (13% of ωB97M-V's).", "of_which_eV": {"spin–orbit": 0.0}}, "the_extra_electron's_orbital_in_the_relaxed_anion_in_ωB97M-V": {"percent_on": {"C 2p": 39, "Rh 4d": 34, "C 2s": 13, "O 2p": 8, "beyond the free atoms' filled and partly filled shells": 6}, "rms_radius_Å": 2.2, "without_that_electron_it_is_a": "singlet"}, "notes": ["At the neutral's structure, RhCp(CO)2⁻ isn't bound in these calculations, so no vertical affinity is given."]}, "breaking": {"a_threshold_is": "The least energy that an electron has to bring, for two parts at rest in their lowest forms. An ion can appear later than that, since no barrier or rate of breaking is calculated, and attachment happens only at the molecule's resonances, which aren't calculated either. A negative threshold means that the step gives out energy. To break a bond into neutrals or an ion pair, an electron usually has to excite the molecule first, which can take several eV more than the energy given. Only the breaks that are listed were calculated, and another, such as one within a ligand or the loss of H2 or HX, may need less.", "breaks": [{"parts": [{"species": "Rh(CO)2", "name": "dicarbonylrhodium", "spins": {"Rh(CO)2": "doublet", "Rh(CO)2⁺": "singlet", "Rh(CO)2⁻": "singlet"}, "in_ωB97M-V_eV": {"adiabatic ionisation energy": 7.66, "adiabatic electron affinity": 1.82}}, {"species": "Cp", "name": "cyclopentadienyl radical", "spins": {"Cp": "doublet", "Cp⁺": "triplet", "Cp⁻": "singlet"}, "in_ωB97M-V_eV": {"adiabatic ionisation energy": 8.32, "adiabatic electron affinity": 1.78}}], "thresholds": [{"bond dissociation energy at 0 K": "RhCp(CO)2 → Rh(CO)2 + Cp", "eV": {"ωB97M-V": 3.73, "PBE0-D3(BJ)": 3.69, "r²SCAN-D4": 3.73, "B2GP-PLYP-D3(BJ)": 4.09}, "agreement": "They agree on its sign, and span 0.40 eV (11% of ωB97M-V's).", "of_which_eV": {"zero-point": -0.22, "spin–orbit": 0.0}}, {"dissociative ionisation": "e⁻ + RhCp(CO)2 → Rh(CO)2⁺ + Cp + 2 e⁻", "eV": {"ωB97M-V": 11.39, "PBE0-D3(BJ)": 11.55, "r²SCAN-D4": 11.73, "B2GP-PLYP-D3(BJ)": 12.07}, "agreement": "They agree on its sign, and span 0.68 eV (6% of ωB97M-V's).", "of_which_eV": {"zero-point": -0.18, "spin–orbit": 0.0}, "dissociation_energy_of_RhCp(CO)2⁺_into_these_in_ωB97M-V_eV": 4.11}, {"dissociative ionisation": "e⁻ + RhCp(CO)2 → Rh(CO)2 + Cp⁺ + 2 e⁻", "eV": {"ωB97M-V": 12.05, "PBE0-D3(BJ)": 11.93, "r²SCAN-D4": 11.92, "B2GP-PLYP-D3(BJ)": 12.28}, "agreement": "They agree on its sign, and span 0.36 eV (3% of ωB97M-V's).", "of_which_eV": {"zero-point": -0.14, "spin–orbit": 0.0}, "dissociation_energy_of_RhCp(CO)2⁺_into_these_in_ωB97M-V_eV": 4.77}, {"dissociative attachment": "e⁻ + RhCp(CO)2 → Rh(CO)2⁻ + Cp", "eV": {"ωB97M-V": 1.92, "PBE0-D3(BJ)": 1.68, "r²SCAN-D4": 1.5, "B2GP-PLYP-D3(BJ)": 1.57}, "agreement": "They agree on its sign, and span 0.42 eV (22% of ωB97M-V's).", "of_which_eV": {"zero-point": -0.22, "spin–orbit": 0.0}, "dissociation_energy_of_RhCp(CO)2⁻_into_these_in_ωB97M-V_eV": 2.37}, {"dissociative attachment": "e⁻ + RhCp(CO)2 → Rh(CO)2 + Cp⁻", "eV": {"ωB97M-V": 1.95, "PBE0-D3(BJ)": 1.96, "r²SCAN-D4": 2.04, "B2GP-PLYP-D3(BJ)": 2.26}, "agreement": "They agree on its sign, and span 0.31 eV (16% of ωB97M-V's).", "of_which_eV": {"zero-point": -0.22, "spin–orbit": 0.0}, "dissociation_energy_of_RhCp(CO)2⁻_into_these_in_ωB97M-V_eV": 2.4}, {"ion pair": "e⁻ + RhCp(CO)2 → Rh(CO)2⁺ + Cp⁻ + e⁻", "eV": {"ωB97M-V": 9.61, "PBE0-D3(BJ)": 9.82, "r²SCAN-D4": 10.04, "B2GP-PLYP-D3(BJ)": 10.23}, "agreement": "They agree on its sign, and span 0.62 eV (6% of ωB97M-V's).", "of_which_eV": {"zero-point": -0.18, "spin–orbit": 0.0}}]}, {"parts": [{"species": "RhCp(CO)", "name": "carbonyl(cyclopentadienyl)rhodium", "spins": {"RhCp(CO)": "singlet", "RhCp(CO)⁺": "doublet", "RhCp(CO)⁻": "doublet"}, "in_ωB97M-V_eV": {"adiabatic ionisation energy": 6.74, "adiabatic electron affinity": 1.44}}, {"species": "CO", "name": "carbon monoxide", "spins": {"CO": "singlet", "CO⁺": "doublet"}, "in_ωB97M-V_eV": {"adiabatic ionisation energy": 14.21}, "notes": ["No form of CO⁻ was found that holds its electron and lies less than 1 eV above CO, in ωB97X-D3(BJ) and without zero-point energy."]}], "thresholds": [{"bond dissociation energy at 0 K": "RhCp(CO)2 → RhCp(CO) + CO", "eV": {"ωB97M-V": 2.13, "PBE0-D3(BJ)": 2.44, "r²SCAN-D4": 2.62, "B2GP-PLYP-D3(BJ)": 2.53}, "agreement": "They agree on its sign, and span 0.49 eV (23% of ωB97M-V's).", "of_which_eV": {"zero-point": -0.13, "spin–orbit": -0.01}}, {"dissociative ionisation": "e⁻ + RhCp(CO)2 → RhCp(CO)⁺ + CO + 2 e⁻", "eV": {"ωB97M-V": 8.87, "PBE0-D3(BJ)": 9.21, "r²SCAN-D4": 9.43, "B2GP-PLYP-D3(BJ)": 9.42}, "agreement": "They agree on its sign, and span 0.56 eV (6% of ωB97M-V's).", "of_which_eV": {"zero-point": -0.1, "spin–orbit": -0.01}, "dissociation_energy_of_RhCp(CO)2⁺_into_these_in_ωB97M-V_eV": 1.59}, {"dissociative ionisation": "e⁻ + RhCp(CO)2 → RhCp(CO) + CO⁺ + 2 e⁻", "eV": {"ωB97M-V": 16.34, "PBE0-D3(BJ)": 16.42, "r²SCAN-D4": 16.45, "B2GP-PLYP-D3(BJ)": 16.55}, "agreement": "They agree on its sign, and span 0.21 eV (1% of ωB97M-V's).", "of_which_eV": {"zero-point": -0.13, "spin–orbit": -0.01}, "dissociation_energy_of_RhCp(CO)2⁺_into_these_in_ωB97M-V_eV": 9.06}, {"dissociative attachment": "e⁻ + RhCp(CO)2 → RhCp(CO)⁻ + CO", "eV": {"ωB97M-V": 0.68, "PBE0-D3(BJ)": 0.94, "r²SCAN-D4": 0.97, "B2GP-PLYP-D3(BJ)": 0.89}, "agreement": "They agree on its sign, and span 0.29 eV (43% of ωB97M-V's).", "of_which_eV": {"zero-point": -0.18, "spin–orbit": -0.01}, "dissociation_energy_of_RhCp(CO)2⁻_into_these_in_ωB97M-V_eV": 1.13}, {"ion pair": "e⁻ + RhCp(CO)2 → RhCp(CO)⁻ + CO⁺ + e⁻", "eV": {"ωB97M-V": 14.9, "PBE0-D3(BJ)": 14.91, "r²SCAN-D4": 14.81, "B2GP-PLYP-D3(BJ)": 14.92}, "agreement": "They agree on its sign, and span 0.11 eV (1% of ωB97M-V's).", "of_which_eV": {"zero-point": -0.18, "spin–orbit": -0.01}}]}], "notes": ["In ωB97M-V the lowest dissociative ionisation here is e⁻ + RhCp(CO)2 → RhCp(CO)⁺ + CO + 2 e⁻, at 8.87 eV. It's the lowest in the other methods too.", "In ωB97M-V the lowest dissociative attachment here is e⁻ + RhCp(CO)2 → RhCp(CO)⁻ + CO, at 0.68 eV. It's the lowest in the other methods too."]}, "structures": [{"species": "RhCp(CO)2", "spin": "singlet", "in_ωB97X-D3(BJ)": {"parts": [{"part": "Rh", "count": 1, "Hirshfeld_charge_e": 0.21}, {"part": "Cp", "count": 1, "distances_Å": {"Rh–C": [2.228, 2.229, 2.289, 2.293, 2.294]}, "Hirshfeld_charge_e": -0.08}, {"part": "CO", "count": 2, "distances_Å": {"Rh–C": 1.865}, "Hirshfeld_charge_e": -0.07}], "angles_degrees": {"C–Rh–C": [91], "C–Rh–Cp": [135]}, "zero_point_energy_eV": 2.771, "atoms_Å": "Rh 0.000 0.000 0.000; C 1.309 -0.545 1.797; C -0.071 -0.614 2.140; C -0.685 -1.690 1.392; C 0.287 -2.214 0.524; C 1.510 -1.467 0.732; H 2.051 0.129 2.221; H -0.565 -0.024 2.912; H -1.721 -2.013 1.476; H 0.149 -3.022 -0.193; H 2.454 -1.654 0.220; C 0.576 0.375 -1.734; O 0.942 0.593 -2.795; C -1.252 1.379 -0.085; O -2.024 2.223 -0.121"}}, {"species": "RhCp(CO)2⁺", "spin": "doublet", "⟨S²⟩_in_ωB97M-V": 0.75, "starts_relaxed": {"by the learned potential": 26, "by DFT": 2}, "in_ωB97X-D3(BJ)": {"parts": [{"part": "Rh", "count": 1, "Hirshfeld_charge_e": 0.39, "Hirshfeld_spin": 0.58}, {"part": "Cp", "count": 1, "distances_Å": {"Rh–C": [2.188, 2.188, 2.229, 2.229, 2.248]}, "Hirshfeld_charge_e": 0.36, "Hirshfeld_spin": 0.31}, {"part": "CO", "count": 2, "distances_Å": {"Rh–C": 1.963}, "Hirshfeld_charge_e": 0.13, "Hirshfeld_spin": 0.05}], "angles_degrees": {"C–Rh–C": [96], "C–Rh–Cp": [129]}, "zero_point_energy_eV": 2.775, "atoms_Å": "Rh 0.000 0.000 0.000; C 0.637 -0.615 2.066; C -0.621 -1.193 1.725; C -0.417 -2.101 0.617; C 0.938 -2.009 0.226; C 1.584 -1.044 1.090; H 0.819 0.102 2.867; H -1.557 -1.052 2.267; H -1.181 -2.725 0.151; H 1.409 -2.549 -0.596; H 2.638 -0.768 1.057; C 1.038 0.743 -1.492; O 1.660 1.114 -2.354; C -1.756 0.572 -0.667; O -2.781 0.846 -1.044"}}, {"species": "RhCp(CO)2⁻", "spin": "doublet", "⟨S²⟩_in_ωB97M-V": 0.76, "starts_relaxed": {"by the learned potential": 22, "by DFT": 2}, "in_ωB97X-D3(BJ)": {"parts": [{"part": "Rh", "count": 1, "Hirshfeld_charge_e": 0.16, "Hirshfeld_spin": 0.46}, {"part": "Cp", "count": 1, "distances_Å": {"Rh–C": [2.523, 2.537, 2.545, 2.576, 2.578]}, "Hirshfeld_charge_e": -0.58, "Hirshfeld_spin": 0.21}, {"part": "CO", "count": 2, "distances_Å": {"Rh–C": 1.847}, "Hirshfeld_charge_e": -0.29, "Hirshfeld_spin": 0.15}], "angles_degrees": {"C–Rh–C": [95], "C–Rh–Cp": [132, 133]}, "zero_point_energy_eV": 2.623, "atoms_Å": "Rh 0.000 0.000 0.000; C 1.365 -0.763 1.997; C 0.010 -0.906 2.411; C -0.594 -1.920 1.614; C 0.388 -2.413 0.711; C 1.600 -1.703 0.953; H 2.095 -0.068 2.414; H -0.491 -0.312 3.178; H -1.634 -2.249 1.673; H 0.240 -3.195 -0.036; H 2.539 -1.838 0.413; C 0.680 0.424 -1.665; O 0.903 0.882 -2.713; C -1.337 1.281 -0.039; O -2.059 2.148 -0.335"}}], "notes_on_the_results": {"doubts": ["ωB97M-V lies 0.34 eV outside the other functionals' range for e⁻ + RhCp(CO)2 → RhCp(CO)⁺ + CO + 2 e⁻ (and over 0.3 eV for 1 more threshold), so the main value is unsure. In smaller compounds of transition metals where it did so, CCSD(T) usually lay towards the others.", "The methods disagree on the spin of Rh(CO)2⁺: the triplet is lower in ωB97M-V, by up to 0.08 eV. The relaxed Rh(CO)2⁺ is taken as the singlet in every method.", "The methods disagree on the spin of RhCp(CO): the triplet is lower in r²SCAN-D4, by up to 0.03 eV. The relaxed RhCp(CO) is taken as the singlet in every method."]}, "run_times": ["ωB97X-D3(BJ) relaxations of a neutral species, with its vibrations, and its single points in four functionals and with spin–orbit coupling, and its ions at that structure, its Hartree–Fock orbitals and its dipole in small fields, in PySCF, 2 runs (13 to 15 atoms): 1,160 to 1,293 s each on 8 vCPUs (AMD EPYC).", "search over the ions' shapes, conformers and spins, with the learned potential OrbMol-v2, 4 runs (5 to 15 atoms): 28 to 65 s each on 4 vCPUs (AMD EPYC).", "ωB97X-D3(BJ) relaxations of a cation, with its vibrations, and its single points in four functionals and with spin–orbit coupling, in PySCF, 2 runs (13 to 15 atoms): 653 to 1,151 s each on 8 vCPUs (AMD EPYC, Intel Xeon).", "ωB97X-D3(BJ) relaxations of an anion, with its vibrations, and its single points in four functionals and with spin–orbit coupling, in PySCF, 2 runs (13 to 15 atoms): 1,712 to 2,316 s each on 8 vCPUs (AMD EPYC, Intel Xeon).", "ωB97X-D3(BJ) relaxations of a neutral species, with its vibrations, and its single points in four functionals and with spin–orbit coupling, and its ions at that structure, its Hartree–Fock orbitals and its dipole in small fields, in PySCF, 3 runs (2 to 10 atoms): 21 to 1,090 s each on 4 vCPUs (AMD EPYC).", "ωB97X-D3(BJ) relaxations of a cation, with its vibrations, and its single points in four functionals and with spin–orbit coupling, in PySCF, 3 runs (2 to 10 atoms): 26 to 832 s each on 4 vCPUs (AMD EPYC).", "ωB97X-D3(BJ) relaxations of an anion, with its vibrations, and its single points in four functionals and with spin–orbit coupling, in PySCF, 2 runs (5 to 10 atoms): 441 to 536 s each on 4 vCPUs (AMD EPYC).", "ωB97X-D3(BJ) relaxations of an anion, in PySCF (2 atoms): 14 s on 4 vCPUs (AMD EPYC)."]}